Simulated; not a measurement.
{"formula": "Rb2SrOs2O7", "space_group": "I4/mmm", "property": "magnetic ground state among collinear orders", "method": {"name": "r²SCAN", "program": "dft", "known_error": "On insulators without a U in our tests, it told rightly whether a magnet has a net moment or is an antiferromagnet in 124 of 135, missed measured ordered moments by 0.4 μB on average, and gave an order to 9 of 22 that really have none. Its competing phases and elements may have used any of our builds. Put on one zero, their energies agreed within 0.13 meV per atom in nine of ten, but about one magnetic run in fifty ended in another state."}, "notes": ["The moments are spins alone, and a site's is that within a sphere whose radius is about 0.4 of its atom's shortest bond. That holds only a third to three quarters of a 4d or 5d ion's spin.", "A label such as O2 counts that element's sites, in the structure's order.", "The values with spin–orbit coupling rest on a further run, with no atom moved and the spins started along c. All the others leave it out.", "With spin–orbit coupling a gap in r²SCAN is usually too narrow, so it needn't be nearer the real one than the gap without.", "The magnetic orders were compared without spin–orbit coupling, which is strong on Os, and can change which is lowest."], "caution": "Some of these results are doubtful; see the notes after them.", "values": {"magnetic_order": "antiferromagnetic", "kind_of_order_is_decided_in_this_method": true, "net_moment_μB_per_formula_unit": 0.0, "site_moments_μB": {"Os": [1.03, -1.03], "O2": [0.31, -0.31]}, "with_spin_orbit": {"sizes_of_spin_moments_μB": {"Os": 0.98, "O": {"from": 0.0, "to": 0.29}}}, "without_it_on_the_same_k_points": {"sizes_of_spin_moments_μB": {"Os": 1.03, "O": {"from": 0.0, "to": 0.31}}}, "list_of_orders": [{"order": "the ground state's order (spins opposed in all of the Os–Os pairs at 3.94 Å, all at 4.08 Å and half at 7.52 Å)", "energy_meV_per_magnetic_atom": -193}, {"order": "spins opposed in all of the Os–Os pairs at 3.94 Å, none at 4.08 Å and half at 7.52 Å", "energy_meV_per_magnetic_atom": -152}, {"order": "spins opposed in half of the Os–Os pairs at 3.94 Å, all at 4.08 Å and half at 7.52 Å", "energy_meV_per_magnetic_atom": -85}, {"order": "spins opposed in none of the Os–Os pairs at 3.94 Å, all at 4.08 Å and none at 7.52 Å", "energy_meV_per_magnetic_atom": -59}, {"order": "parallel spins", "energy_meV_per_magnetic_atom": 0}]}, "structure": {"cell": {"a": 3.92, "c": 22.241}, "sites": [["Rb", "4e", 0, 0, 0.1914], ["Sr", "2a", 0, 0, 0], ["Os", "4e", 0, 0, 0.4083], ["O", "2b", 0, 0, 0.5], ["O", "4e", 0, 0, 0.3246], ["O", "8g", 0, 0.5, 0.0854]], "relaxed_in": "r²SCAN", "starting_structure": "a calculated one from the Open Quantum Materials Database"}, "ground_state": {"method": "r²SCAN", "program": "dft", "energy_above_hull_meV_per_atom": 12}, "notes_on_the_results": {"notes": ["By their coarse meshes of k-points, the list's energies can be several meV off.", "Spins are opposed in all of the Os–Os pairs at 3.92 Å and in all at 4.08 Å. The pairs that O bridges at over 140° are Os–O–Os at 3.92 Å (172°) and 4.08 Å (180°), all opposed.", "This is the lowest state found from nine collinear starts. The list's distances and energies, per Os, are from rougher runs with fewer k-points, on the structure relaxed from parallel spins. With the two compared states relaxed and with the full k-points, this state lies 208 meV per Os below parallel spins. The list leaves out further states, from −59 up. In the list, the states at −85, −59 and 0 are metals.", "Without a U, the gap in r²SCAN of a compound with moments on an open d shell can be several times too narrow."]}}